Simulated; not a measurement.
{"formula": "Nd3Te4", "space_group": "I-43d", "property": "relaxed structure and ground state", "method": {"name": "PBEsol", "program": "our DFT code", "in_general": "The crystal is relaxed with density functional theory in our DFT code, a plane-wave PAW code, using PBEsol, a GGA functional, with spin. DFT starts from a learned potential's guess (PET-MAD or PET-OMat) where that lies near the starting structure, and from the starting structure too where the guess goes far. A few collinear magnetic orders are tried wherever a moment survives, and the relaxation keeps the starting symmetry unless such an order lowers it. All this is at 0 K, for perfectly ordered crystals, without zero-point energy, spin–orbit coupling, a Hubbard U or long-range dispersion forces.", "caveats": ["Holding 4f in the core can leave false steps in formation energy against La and Lu, which keep it in the valence. We haven't measured them in PBEsol. A frozen 4f shell overstates the lanthanides' contraction. In our r²SCAN tests against measured cells, insulators' volumes were typically 2% too large with Pr or Nd and 1 to 2% too small with Dy to Tm, against 0.5% too large with Y, La or Lu.", "Our PAW files hold the 4f electrons of Nd in the core, as those of a trivalent ion, so its 4f moments and levels are left out unless a method treats that shell by name."]}, "notes": ["Nd is calculated as trivalent, with its 4f electrons held in the core, so their moment and levels are left out. Its PAW file is pslibrary's, regenerated by Quantum ESPRESSO 7.5's atomic code with an added f projector that was set by agreement with VASP.", "Holding 4f in the core can leave false steps in formation energy against La and Lu, which keep it in the valence. We haven't measured them in PBEsol. A frozen 4f shell overstates the lanthanides' contraction. In our r²SCAN tests against measured cells, insulators' volumes were typically 2% too large with Pr or Nd and 1 to 2% too small with Dy to Tm, against 0.5% too large with Y, La or Lu."], "structure": {"cell": {"a": 9.384}, "sites": [["Nd", "12a", 0.375, 0, 0.25], ["Te", "16c", 0.0761, 0.0761, 0.0761]], "relaxed_in": "PBEsol", "starting_structure": "a measured one from the Crystallography Open Database", "before_relaxation": {"space_group": "I-43d", "cell": {"a": 9.43}, "sites": [["Nd", "12a", 0.375, 0, 0.25], ["Te", "16c", 0.083, 0.083, 0.083]]}}, "values": {"volume_Å3_per_atom": 29.51, "density_g_per_cm3": 7.58, "formation_energy_eV_per_atom": -1.462, "band_gap_eV": 0.0, "magnetic_order_without_4f_moments": "none"}, "measured": ["Measured at an unlisted temperature: a = 9.430 Å (Inorganic Materials (USSR) 2, 1506, 1966; COD 1539507). The relaxed volume is 1.5% smaller. In the measured cell, the relaxed fractional coordinates put every atom within 0.12 Å of its measured place."], "notes_on_the_results": {"notes": ["Relaxed Nd₃Te₄: space group I-43d, 14 atoms in the primitive cell, 29.51 Å³ per atom, 7.58 g/cm³", "Neighbours: Nd has 8 Te (4 at 3.18 and 4 at 3.32 Å). Te has 6 Nd (3 at 3.18 and 3 at 3.32 Å).", "Formation energy: −1.462 eV per atom, from double hcp Nd (space group P6_3/mmc) and trigonal Te (space group P3_121).", "Magnetism: no moments. No lower state came from starting with parallel or opposed spins. Nd's 4f moment is left out, since its 4f electrons are held in the core.", "Band gap (PBEsol): none, so it is a metal. The density of states at the Fermi level, averaged over about 0.1 eV, is 0.68 per eV per atom."]}, "run_times": {"this_calculation": ["Our DFT code, PBEsol single point, 9 runs (14 atoms): from 10 s (108 k-points, light settings) to 52 s (5×5×5 k-mesh, spin-polarised, light settings) on 4 vCPUs, summing to 3.5 min.", "Our DFT code, PBEsol single point, 3 runs (spin-polarised, light settings): from 24 s (14 atoms, 5×5×5 k-mesh) to 75 s (28 atoms, 64 k-points) on 16 vCPUs, summing to 2.8 min.", "Our DFT code, PBEsol relaxation (14 atoms, 5×5×5 k-mesh, 4 steps): 99 s on 4 vCPUs (Intel Xeon).", "Our DFT code, PBEsol single point with band energies (14 atoms, 5×5×5 k-mesh, bands at 29 k-points): 52 s on 4 vCPUs (Intel Xeon).", "Together these used 68 vCPU-minutes."]}}